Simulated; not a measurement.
{"formula": "Tl4PbPu3O12", "space_group": "Im-3m", "property": "magnetic ground state among collinear orders", "method": {"name": "r²SCAN", "program": "dft", "known_error": "On compounds of Ce, Yb and the actinides in our tests, it told rightly whether a magnet has a net moment or is an antiferromagnet in 29 of 41, and gave moments to 30 of 43 that have no magnetic order."}, "notes": ["The moments are spins alone, and a site's is that within a sphere whose radius is about 0.4 of its atom's shortest bond.", "A label such as O1 counts that element's sites, in the structure's order.", "The values with spin–orbit coupling rest on a further run, with no atom moved and the spins started along c. All the others leave it out. A small change in an actinide's spin doesn't show that the coupling matters little.", "A partly filled 5f shell has several states in r²SCAN, and a calculation can end in one that is up to 0.1 eV per atom above the lowest, with another gap and another ranking of the magnetic orders.", "The moments on plutonium are the spins alone, without the orbital moment, which opposes the spin and is usually as large or larger. The real moments on plutonium, and their order, may be quite different, or they may vanish.", "r²SCAN puts the filled 5f levels of plutonium too high and the empty ones too low, so the real gap may be much wider than r²SCAN's, as it was by 1.5 to 2 eV in our tests of three dioxides.", "The ground state's two gaps alone don't show whether spin–orbit coupling has inverted the bands.", "With spin–orbit coupling a gap in r²SCAN is usually too narrow, unless the bands are inverted, so it needn't be nearer the real one than the gap without."], "caution": "Some of these results are doubtful; see the notes after them.", "structure": {"cell": {"a": 8.699}, "sites": [["Tl", "8c", 0.25, 0.25, 0.25], ["Pb", "2a", 0, 0, 0], ["Pu", "6b", 0, 0.5, 0.5], ["O", "12d", 0.25, 0, 0.5], ["O", "12e", 0.2822, 0, 0]], "relaxed_in": "r²SCAN", "starting_structure": "a calculated one from the Alexandria database"}, "values": {"magnetic_order": "ferromagnetic", "kind_of_order_is_decided_in_this_method": true, "net_moment_μB_per_formula_unit": 6.0, "magnetisation_T": 0.21, "site_moments_μB": {"Pu": 1.96, "O1": -0.12, "O2": -0.12}, "with_spin_orbit": {"sizes_of_spin_moments_μB": {"Pu": 1.8}, "net_spin_moment_μB_per_formula_unit": 5.64}, "without_it_on_the_same_k_points": {"sizes_of_spin_moments_μB": {"Pu": 1.96}, "net_spin_moment_μB_per_formula_unit": 6.0}, "list_of_orders": [{"order": "parallel spins", "energy_meV_per_magnetic_atom": 0}, {"order": "spins opposed in 1/6 of the Pu–Pu pairs at 4.35 Å and 1/3 at 6.15 Å", "energy_meV_per_magnetic_atom": 2.8}, {"order": "spins opposed in 1/3 of the Pu–Pu pairs at 4.35 Å and half at 6.15 Å", "energy_meV_per_magnetic_atom": 6.5}, {"order": "spins opposed in 1/3 of the Pu–Pu pairs at 4.35 Å and 2/3 at 6.15 Å", "energy_meV_per_magnetic_atom": 10.4}, {"order": "spins opposed in all of the Pu–Pu pairs at 4.35 Å and none at 6.15 Å", "energy_meV_per_magnetic_atom": 37}]}, "ground_state": {"method": "r²SCAN", "program": "dft", "energy_above_hull_meV_per_atom": 92}, "notes_on_the_results": {"notes": ["By their coarse meshes of k-points, the list's energies can be several meV off.", "The pairs that O bridges at over 140° are Pu–O–Pu at 4.35 Å (180°).", "This is the lowest state found from seven collinear starts. The list's distances and energies, per Pu, are from rougher runs with fewer k-points, on the structure relaxed from parallel spins. With the full k-points, and relaxed only where that promised a gain, the best other state of short period (spins opposed in 1/3 of the pairs at 4.35 Å and half at 6.15 Å) lies 6.5 meV per Pu higher. An order that turns over less often, as with two layers up and two down, or unevenly, as with one spin in four, lies closer to parallel spins, at +2.8 meV per Pu with the full k-points, but isn't counted as the best other state. The list leaves out further states, from +24 up."]}}